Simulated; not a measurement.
{"formula": "KNaCdO2", "space_group": "C2/m", "property": "Bader charges", "method": {"name": "r²SCAN, with Bader's analysis of the density", "program": "our DFT code", "known_error": "In our tests on over 100 crystals, our DFT code's and VASP's mean charges of an element differed by 0.01 e in the median, and by about 0.3 e at most, in perchlorates, where our DFT code's match a calculation with all the electrons."}, "notes": ["Sites are numbered by element in the order of the structure's list, and are given only where an element's atoms differ by 0.05 e or more.", "A Bader charge is not an oxidation state: in a salt it's usually smaller, and in an alloy it also counts how the atoms share the space.", "Our own script averages the atoms' charges, and gives any maximum of the density on a bond between two like atoms of a non-metal or metalloid to those atoms.", "The remaining notes are on the crystal's structure and ground state.", "The gap of an oxide of Zn, Cd, In or tetravalent Sn in r²SCAN is often half the real one."], "caution": "The crystal's structure or ground state is in some doubt; see the notes after the results.", "structure": {"cell": {"a": 12.915, "b": 3.586, "c": 8.096, "beta": 107.57}, "sites": [["K", "4i", 0.1932, 0, 0.1454], ["Na", "4i", 0.1695, 0, 0.5354], ["Cd", "4i", 0.4727, 0, 0.2643], ["O", "4i", 0.1269, 0, 0.7953], ["O", "4i", 0.3593, 0, 0.6429]], "relaxed_in": "r²SCAN", "starting_structure": "a calculated one from the Alexandria database"}, "values": {"mean_charges_e": {"K": 0.81, "Na": 0.84, "Cd": 0.98, "O": -1.32}, "charges_of_unlike_sites_e": {"O1": -1.29, "O2": -1.35}, "mean_basin_volumes_Å3": {"K": 20.4, "Na": 8.5, "Cd": 23.9, "O": 18.3}}, "ground_state": {"method": "r²SCAN", "program": "our DFT code", "energy_above_hull_meV_per_atom": 22, "magnetic_order": "none"}, "notes_on_the_results": {"notes": ["The remaining notes are on the crystal's structure and ground state.", "Another structure of this formula, one from our own calculations in space group C2/c, lies 21 meV per atom below the crystal."]}, "run_times": {"this_property": ["Our DFT code, r²SCAN single point with Bader charges (10 atoms, 240 k-points): 23 s on 4 vCPUs (Intel Xeon)."]}}